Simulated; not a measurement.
{"formula": "Rb2KMnF6", "space_group": "I4/m", "property": "refractive index and optical absorption", "method": {"name": "r²SCAN+U by independent particles, moved to HSE06's gap, without excitons, local fields, phonons or spin–orbit coupling", "program": "dft", "known_error": "We have no test on magnets, and in our tests on 54 other crystals with direct gaps over 1.2 eV, it missed the refractive index measured below the gap by 3% on average."}, "notes": ["In a magnet one shift for all transitions is crude, and those within an ion's own shell, which colour many such crystals, are missing.", "The onsets share the error of HSE06's gap. In our tests on 44 magnetic insulators of 3d metals, HSE06 missed the measured gap, mostly an edge of absorption, by 0.7 eV on average, and was usually too wide.", "Coordinates of k are in the reciprocal axes of the conventional cell.", "The remaining notes are on the crystal's structure and ground state.", "In our tests on five chlorides and bromides, the gap in r²SCAN with a U was up to 1.5 eV too narrow. We have tested no fluoride, whose gap may be several eV too narrow.", "r²SCAN+U can choose the wrong magnetic order, or give one to a crystal that really has none."], "caution": "Some of these results are doubtful; see the notes after them.", "values": {"refractive_index_at_long_wavelengths": 1.46, "electronic_permittivity": 2.12, "refractive_index_at_589_nm": 1.47, "refractive_index_at_589_nm_by_polarisation": {"across c": 1.48, "along c": 1.43}, "birefringence_at_long_wavelengths": 0.043, "birefringence_at_589_nm": 0.046, "abbe_number": 73, "onset_of_direct_absorption_at_1_per_μm_eV": 6.21, "onset_above_band_gap_eV": 2.52, "onset_of_direct_absorption_at_10_per_μm_eV": 7.04, "direct_absorption_at_589_nm_per_μm": 0, "efficiency_of_an_ideal_solar_cell_0.5_μm_thick_by_direct_absorption_percent": 0.1}, "structure": {"cell": {"a": 6.094, "c": 9.303}, "sites": [["Rb", "4d", 0, 0.5, 0.25], ["K", "2a", 0, 0, 0], ["Mn", "2b", 0, 0, 0.5], ["F", "4e", 0, 0, 0.2734], ["F", "8h", 0.2371, 0.3421, 0]], "relaxed_in": "r²SCAN+U (U = 1.7 eV on Mn)", "starting_structure": "a calculated one from the Open Quantum Materials Database"}, "ground_state": {"method": "r²SCAN+U", "program": "dft", "energy_above_hull_meV_per_atom": 0, "magnetic_order": "ferromagnetic", "kind_of_order_is_decided_in_this_method": false}, "notes_on_the_results": {"notes": ["Every transition is moved up by 1.85 eV, which makes the least direct gap 3.72 eV, as in HSE06. The band gap in HSE06 is 3.70 eV, and without phonons nothing is absorbed between the two.", "The transition across r²SCAN+U's least direct gap, at the zone-boundary point k = (0.5, 0.5, 0.5), is forbidden or nearly so: its Kane energy 2|p|²/m is under 0.01 eV. No transition at that point up to 3.0 eV higher has a mean Kane energy of 1 eV.", "Direct absorption that is under 1 per μm, but can still matter in a thick piece, begins at the least direct gap of 3.72 eV.", "Some polarisation reaches 1 per μm at 5.98 eV, but from 7.43 to 7.93 eV none does, and only at 8.25 eV do they all. By axis, it is first reached at 5.98 eV across c and 8.25 eV along c. In between, the strongest absorption falls back to 0.00 per μm, at 6.85 eV.", "Up to 11 eV, the mean ε₂, smoothed by 0.1 eV, has 5 peaks, of which the lowest in energy and the most prominent are 0.13 at 6.3 eV, 0.82 at 7.2 eV, 2.4 at 8.2 eV and 1.3 at 9.6 eV.", "A weaker band lies below the main absorption, and the onset at 1 per μm may be either's.", "The remaining notes are on the crystal's structure and ground state.", "The magnetic order is undecided, since the lowest states are too close to rank with confidence.", "The gap depends on the order: in r²SCAN+U and on the same k-points, another state, with opposed spins and no net moment, has a gap that is 0.11 eV wider."]}, "run_times": {"this_property": ["HSE06 single point with band energies (10 atoms, 4×4×4 k-mesh, bands at 1 k-point, spin-polarised): 22 s on 16 vCPUs (Intel Xeon).", "r²SCAN+U single point with independent-particle optics (10 atoms, 6×6×6 k-mesh, 85 bands, k·p interpolation between the k-points, spin-polarised): 89 s on 4 vCPUs (Intel Xeon).", "r²SCAN+U single point with independent-particle optics (10 atoms, 6×6×6 k-mesh, 1 k-point for the optics, 21 empty bands, spin-polarised): 56 s on 4 vCPUs (Intel Xeon).", "Together these used 16 vCPU-minutes."]}}